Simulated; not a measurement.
{"formula": "NbTeBr3", "space_group": "P2/c", "property": "band gap under pressure", "method": {"name": "r²SCAN+rVV10, from cells of slightly less and more volume with the shape and atoms relaxed, at 0 K", "program": "dft", "known_error": "In our tests of r²SCAN on nine mostly stiff crystals without moments, the gap's dE/d ln V was on average 1.0 eV from the measured one and its dE/dP 7 meV per GPa, though a soft crystal's error per GPa can be many times that."}, "notes": ["Its molecules, chains or layers are only weakly bound to one another, so the modulus, and any slope per GPa, is rough.", "The slopes leave out spin–orbit coupling, which can change them."], "caution": "Some of these results are doubtful; see the notes after them.", "structure": {"cell": {"a": 6.655, "b": 7.164, "c": 12.602, "beta": 97.61}, "sites": [["Nb", "4g", 0.0687, 0.1476, 0.1475], ["Te", "4g", 0.1878, 0.434, 0.3044], ["Br", "4g", 0.1518, 0.1799, 0.5456], ["Br", "4g", 0.2539, 0.047, 0.8037], ["Br", "4g", 0.3613, 0.2847, 0.0615]], "relaxed_in": "r²SCAN+rVV10", "starting_structure": "a calculated one from the Materials Project"}, "values": {"gap_slope_with_pressure_meV_per_GPa": -41.0, "gap_slope_with_log_volume_eV": 0.68, "least_direct_gap_slope_with_log_volume_eV": 0.8, "hydrostatic_bulk_modulus_GPa": 16.6}, "ground_state": {"method": "r²SCAN+rVV10", "program": "dft", "energy_above_hull_meV_per_atom": 0, "band_gap_eV": 0.86, "band_gap_with_spin_orbit_eV": 0.87, "magnetic_order": "none"}, "notes_on_the_results": {"notes": ["With 2% less and more volume (steps of 0.02 in ln V), and the shape and atoms relaxed, the pressure changes by +0.36 and −0.30 GPa, which is a bulk modulus of 16.6 GPa. Each 1% of volume changes a by 0.44%, b by 0.42% and c by 0.13%, and the angles too.", "The r²SCAN+rVV10 gap changes by −13 meV when squeezed and by +14 meV when stretched, so dE/d ln V is 0.68 eV and dE/dP is −41.0 meV per GPa.", "The least direct gap changes by −17 meV when squeezed and by +15 meV when stretched, so its dE/d ln V is 0.80 eV and its dE/dP is −48.1 meV per GPa.", "A slope of under 1 eV in the volume is within the method's error, so even its sign is unsure.", "The remaining notes are on the crystal's structure and ground state.", "At its size, the gap in r²SCAN+rVV10 is typically 20 to 40% too narrow, by our tests, and can be under half the real one."]}, "run_times": {"this_property": ["r²SCAN+rVV10 relaxation in a fixed cell, 9 runs (20 atoms, 72 k-points): from 14 s (3 steps) to 39 s (5 steps) on 16 vCPUs (AMD EPYC), summing to 3.5 min.", "r²SCAN+rVV10 single point with band energies, 3 runs (20 atoms, bands at 40 k-points): from 15 s (40 k-points) to 20 s (48 k-points) on 16 vCPUs (AMD EPYC), summing to 53 s.", "Together these used 69 vCPU-minutes."]}}